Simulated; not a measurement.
{"material": "amorphous La₄₆Si₃₅Ti₁₉ oxide", "nominal_atomic_percent": {"La": 16.61, "O": 63.9, "Si": 12.64, "Ti": 6.86}, "how_its_cells_were_made": "The learned potential PET-MAD-S 1.6 cooled 6 melts of about 99 atoms (starting temperature 3700 to 4000 K) at 80 to 88 K/ps, with its pressure corrected to DFT's, to 45% of their starting temperature, and then to 300 K in a few ps. VASP, in r²SCAN+rVV10 without spin, then relaxed each glass's atoms and volume at 0 K. Springs kept the hot anions from pairing. So fast a quench leaves more disorder than a real glass has, and the composition may really crystallise or unmix.", "cell": "Number 4 of 6. One cell's values scatter about the glass's.", "atoms_in_the_cell": {"La": 16, "O": 62, "Si": 12, "Ti": 7}, "structure": {"method": "A learned potential's quench, last relaxed in r²SCAN+rVV10 by our DFT code.", "cubic_cell_side_angstrom": 11.08, "positions_angstrom": {"La": [[9.03, 8.42, 6.28], [6.43, 5.72, 4.42], [7.61, 4.43, 8.51], [8.15, 0.74, 3.11], [0.46, 10.45, 0.38], [2.54, 4.16, 4.29], [5.99, 7.29, 0.72], [3.86, 6.07, 7.93], [0.91, 2.73, 9.3], [9.66, 2.8, 6.01], [3.73, 10.79, 9.81], [5.51, 2.11, 6.57], [1.78, 6.16, 0.59], [10.29, 6.89, 3.47], [3.71, 10.87, 2.76], [1.86, 8.41, 5.79]], "O": [[8.41, 6.85, 4.75], [6.22, 2.63, 2.2], [9.05, 4.97, 2.07], [8.45, 3.03, 3.88], [10.4, 2.79, 2.16], [2.64, 10.49, 0.82], [7.41, 3.68, 6.49], [10.25, 0.62, 9.75], [7.55, 10.91, 9.5], [3.3, 2.15, 9.53], [10.71, 4.36, 7.5], [0.69, 6.41, 8.65], [6.84, 0.05, 6.78], [1.73, 0.28, 4.06], [6.66, 8.71, 7.48], [4.37, 11.04, 7.38], [7.92, 9.64, 4.22], [3.9, 8.38, 7.09], [3.72, 2.13, 3.03], [9.35, 10.58, 7.51], [2.92, 4.73, 9.79], [1.01, 1.85, 0.44], [8.94, 6.03, 10.55], [5.41, 0.77, 0.05], [0.82, 2.65, 4.93], [10.13, 8.31, 9.86], [1.83, 3.98, 2.04], [1.25, 10.62, 6.37], [2.93, 8.73, 3.66], [5.91, 1.24, 4.31], [1.44, 11.04, 9.21], [9.48, 3.17, 9.97], [5.49, 9.32, 10.68], [10.4, 10.68, 2.4], [0.14, 4.33, 0.25], [0.39, 8.87, 7.83], [2.01, 5.41, 6.61], [3.69, 7.1, 1.61], [1.65, 6.53, 3.1], [7.45, 3.7, 0.11], [10.89, 8.95, 4.61], [5.32, 9.62, 4.76], [4.84, 3.69, 0.15], [6.13, 5.22, 1.88], [8.18, 1.8, 8.23], [10.5, 4.64, 4.19], [6.22, 7.75, 3.09], [10.65, 7.29, 1.07], [5.89, 6.23, 6.81], [5.12, 3.84, 8.56], [10.98, 6.79, 6.12], [9.85, 0.67, 4.84], [8.22, 0.74, 0.7], [1.66, 8.2, 10.21], [3.93, 6.3, 4.28], [8.15, 8.32, 0.6], [8.22, 6.7, 7.89], [0.38, 1.62, 7.32], [5.93, 6.7, 9.31], [5.09, 3.71, 4.53], [6.26, 10.22, 2.25], [3.17, 2.3, 6.06]], "Si": [[3.17, 7.2, 3.17], [6.68, 7.16, 7.93], [6.48, 9.24, 3.62], [7.93, 0.18, 7.94], [9.42, 7.54, 0.04], [5.22, 2.46, 3.5], [0.69, 3.14, 1.32], [0.49, 7.95, 9.14], [6.15, 3.83, 1.09], [9.6, 3.86, 3.14], [0.47, 5.68, 7.14], [4.08, 3.53, 9.8]], "Ti": [[5.22, 9.67, 6.64], [1.69, 1.37, 5.77], [11.07, 10.7, 4.04], [0.22, 10.87, 7.9], [9.26, 4.45, 0.27], [8.74, 1.41, 10.15], [6.59, 10.63, 0.22]]}}, "density": {"method": "The volume that VASP's r²SCAN+rVV10 gave after the learned potential's quench.", "known_error": "It was 4% from the measured density (root mean square) in 45 oxide glasses and dense films.", "g_per_cm3": 4.74}, "thermal_conductivity": {"method": "Calculated by the harmonic theory of Allen and Feldman, in r²SCAN+rVV10 without spin, by our plane-wave PAW DFT code. That relaxed the cell's atoms again at its volume, to 0.003 eV/Å, and found its force constants by perturbation theory, at 500 eV and Γ. They were interpolated to 4×4×4 wavevectors, with the long-ranged forces of the Born charges. A mode's diffusivity sums its couplings to the others by the heat flux, and we gave that sum's delta function a Gaussian's standard deviation of 1.1 meV, which is four spacings of the lower half of the modes. The modes have Bose–Einstein statistics, and the structure is frozen at every temperature. Anharmonicity, the long free paths of sound waves, any electrons' heat and a film's interfaces are left out.", "known_error": "It usually reads low, and it failed its check on films. For about 55 bulk oxide glasses at room temperature, it gave a median 0.8 of the measured value, and 0.65 to 1.1 for eight in ten. About a quarter of those were measured as diffusivities, which we multiplied by our own heat capacities. For 19 oxide and nitride films the median was 0.8 too, but that range was 0.5 to 1.6, and it predicted the changes between one laboratory's films no better than assuming none. In–Zn and In–Ga–Zn oxides read 0.45 to 0.75, and no oxide of Hf or Zr could be checked. Other temperatures are nearly unchecked, and the cold values can be much lower still, as Si₃N₄'s was at 100 K.", "at_300_k_w_per_m_k": 0.65, "along_x_y_and_z_at_300_k_w_per_m_k": [0.643, 0.651, 0.657], "by_temperature_w_per_m_k": {"100 K": 0.368, "150 K": 0.481, "200 K": 0.558, "250 K": 0.611, "300 K": 0.65, "400 K": 0.7, "500 K": 0.729, "600 K": 0.747}}, "dielectric_response": {"method": "Perturbation theory in r²SCAN+rVV10 by our DFT code, on a shifted 2×2×2 mesh, with the ions' part from the harmonic modes at Γ. One soft mode can dominate that part in a cell.", "known_error": "These weren't themselves checked against measurements. In 356 oxide cells both constants were a median 2% above those of a method in VASP, whose static constant erred by about 25% against measured oxides. That one was 1.6 to 1.8 times too high for five of nine films with much La or Zr, and only 0.4 to 0.6 of the four highest measured constants, those of Nb₂O₅, SrTa₂O₆, LaLuO₃ and a bismuth borate.", "electronic_dielectric_constant": 3.67, "static_dielectric_constant": 15.3, "mean_born_charges_e": {"La": 4.17, "O": -2.17, "Si": 3.23, "Ti": 4.14}}, "run_times": ["r²SCAN+rVV10 relaxation, perturbation theory with a field and Allen–Feldman sums in our DFT code (97 atoms): 520 s on 16 vCPUs (AMD EPYC)."]}